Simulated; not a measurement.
{"formula": "LuCo3", "space_group": "R-3m", "property": "relaxed structure and ground state", "method": {"name": "PBEsol", "program": "VASP 6.6.1", "in_general": "The crystal is relaxed with density functional theory in VASP, a plane-wave PAW code, using PBEsol, a GGA functional, with spin. DFT starts from a learned potential's guess (PET-MAD or PET-OMat) where that lies near the starting structure, and from the starting structure too where the guess goes far. A few collinear magnetic orders are tried wherever a moment survives, and the relaxation keeps the starting symmetry unless such an order lowers it. All this is at 0 K, for perfectly ordered crystals, without zero-point energy, spin–orbit coupling, a Hubbard U or long-range dispersion forces. VASP gives the energies, forces and stresses, and our own optimiser moves the atoms and the cell, with the stress corrected for the finite cutoff."}, "values": {"volume_Å3_per_atom": 13.42, "density_g_per_cm3": 10.88, "formation_energy_eV_per_atom": -0.216, "band_gap_eV": 0.0, "magnetic_order": "ferromagnetic", "net_spin_moment_μB_per_formula_unit": 3.55, "largest_atomic_spin_moment_μB": 1.47}, "structure": {"cell": {"a": 4.846, "c": 23.756}, "sites": [["Lu", "3a", 0, 0, 0], ["Lu", "6c", 0, 0, 0.1401], ["Co", "3b", 0, 0, 0.5], ["Co", "6c", 0, 0, 0.3349], ["Co", "18h", 0.1649, 0.8351, 0.2513]], "relaxed_in": "PBEsol", "starting_structure": "a calculated one from the Materials Project", "before_relaxation": {"space_group": "R-3m", "cell": {"a": 4.92, "c": 24.166}, "sites": [["Lu", "3a", 0, 0, 0], ["Lu", "6c", 0, 0, 0.1397], ["Co", "3b", 0, 0, 0.5], ["Co", "6c", 0, 0, 0.3346], ["Co", "18h", 0.1652, 0.8348, 0.2514]]}}, "notes_on_the_results": {"notes": ["Relaxed LuCo₃: space group R-3m, 12 atoms in the primitive cell, 13.42 Å³ per atom, 10.88 g/cm³", "Neighbours: Lu1 has 18 Co (6 at 2.80 and 12 at 3.11 Å) and 2 Lu at 3.33 Å. Lu2 has 12 Co (6 at 2.79, 3 at 2.87 and 3 at 2.98 Å) and 4 Lu (3 at 3.07 and 1 at 3.33 Å). Co1 has 6 Co at 2.46 Å and 6 Lu at 2.87 Å [icosahedron]. Co2 has 9 Co (3 at 2.38, 3 at 2.42 and 3 at 2.80 Å) and 3 Lu at 2.80 Å. Co3 has 7 Co at 2.38 to 2.46 Å and 5 Lu (2 at 2.79, 1 at 2.98 and 2 at 3.11 Å) [icosahedron].", "Formation energy: −0.216 eV per atom, from hcp Lu (space group P6_3/mmc) and ferromagnetic hcp Co (space group P6_3/mmc).", "Magnetism: ferromagnetic, with a net moment of 3.55 μB per formula unit (μ₀M = 0.771 T). The moments within atomic spheres, whose radii are about 0.4 of each atom's shortest bond and so grow with it, are Lu1 −0.11, Lu2 −0.14, Co1 1.24, Co2 1.47, Co3 1.30 μB.", "This is the lowest state found from 13 collinear starts. On the structure relaxed from parallel spins, rougher runs with fewer k-points give the states these energies in meV per Co, by the share of pairs that are opposed: parallel, 0; none of Co2–Co3 at 2.38 Å, none of Co3–Co3 at 2.40 Å, all of Co2–Co3 at 2.42 Å, all of Co2–Co2 at 2.80 Å and none of Co3–Co3 at 4.26 Å (0.8 to 1.2 μB on Co), +34; none of Co2–Co3 at 2.38 Å, 2/3 of Co3–Co3 at 2.40 Å, 2/3 of Co2–Co3 at 2.42 Å, 2/3 of Co2–Co2 at 2.80 Å and none of Co3–Co3 at 4.26 Å (0.5 to 1.1 μB on Co), +44; all of Co2–Co3 at 2.38 Å, none of Co3–Co3 at 2.40 Å, all of Co2–Co3 at 2.42 Å, none of Co2–Co2 at 2.80 Å and none of Co3–Co3 at 4.26 Å (0.3 to 0.8 μB on Co), +56. With each relaxed and with the full k-points, the best other state lies 30 meV per Co higher. The list leaves out further states, from +50 up.", "Band gap (PBEsol): none, so it is a metal. The density of states at the Fermi level, averaged over about 0.1 eV, is 1.24 per eV per atom. Its spin polarisation is 67%, in favour of the minority spin."]}, "run_times": {"this_calculation": ["VASP, PBEsol single point, 12 runs (12 atoms): from 94 s (196 k-points, light settings) to 82 min (196 k-points, spin-polarised, light settings) on 16 vCPUs, summing to 4.0 h.", "VASP, PBEsol single point, 7 runs (24 atoms, spin-polarised): from 8.3 min (98 k-points, light settings) to 32 min (100 k-points, light settings) on 32 vCPUs, summing to 2.0 h.", "The learned potential PET-OMat, finite-difference Hessian to precondition DFT's relaxation, 5 runs: from 9 s (24 atoms) to 17 s (12 atoms) on 4 vCPUs, summing to 58 s.", "VASP, PBEsol relaxation, 2 runs (12 atoms, spin-polarised): 9.1 min (108 k-points, 4 steps) and 13 min (256 k-points, 3 steps) on 16 vCPUs (AMD EPYC).", "VASP, PBEsol relaxation, 3 runs (24 atoms, spin-polarised): from 44 min (100 k-points, 6 steps) to 2.2 h (54 k-points, 9 steps) on 32 vCPUs, summing to 4.1 h.", "VASP, PBEsol single point with band energies (12 atoms, 256 k-points, bands at 98 k-points, spin-polarised): 14 min on 16 vCPUs (Intel Xeon).", "Together these used 271 vCPU-hours."]}}